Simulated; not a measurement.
{"material": "amorphous Al₇₆Si₂₄ oxynitride with 23% N", "family": "amorphous high-κ oxides", "design": {"base": "Al", "second": "Si", "second_percent": 24, "third": null, "third_percent": 0, "fourth": null, "fourth_percent": 0, "nitrogen": 23}, "nominal_atomic_percent": {"Al": 30.98, "N": 13.62, "O": 45.61, "Si": 9.78}, "method": "One cell of this glass, which learned potentials quenched from the melt and DFT then relaxed. One cell's values scatter about the glass's. Springs kept the hot anions from pairing. So fast a quench leaves more disorder than a real glass has, and the composition may really crystallise or unmix. VASP then calculated the cells in r²SCAN+rVV10 at one k-point, without spin. A cell counts as relaxed if no force is over 0.15 eV/Å. A learned potential proposes how the ions follow a strain or a field, and directions in which it slides are pinned. That can leave one cell's modulus a fifth too high. The moduli are Voigt's averages, an upper bound. Neighbours are counted within 1.32 times the cation's usual distance to its three nearest anions, and their means are over the cations. The mean bond length averages each kind of bond's median. The formation energy is from the elements' crystals and molecules, whose runs had their own cutoff and k-meshes, with no correction. The electrons' responses are plain r²SCAN's. The spectrum is of independent electrons on a finer mesh, with the empty bands raised by HSE06's shift. Tauc's line is fitted where α is 30,000 to 200,000 per cm, and no gap is given where it ends well below the cells' lowest transitions. The index is at 633 nm, from ε∞ in a finite field, with that spectrum's dispersion.", "check_against_measurements": {"summary": "Against measurements on dense films and bulk glasses of oxides and oxynitrides, this method's mean error, and its root-mean-square error in a change, were: density 1% low and 5% (45 cases); Young's modulus 18% low and 21% (29 cases); index 1% high and 3% (34 cases); dielectric constant κ 3% low and 37% (76 cases); Tauc gap 13% low and 23% (31 cases, and 1 with no value). Over amorphous materials of all sorts, they were 1% high and 2% for 50 bond lengths, and 1% high and 13% for 53 coordination numbers. No formation energy or thermal conductivity was compared.", "properties": {"density": {"bar": "met", "least_change_taken_as_resolved": "12%"}, "Young's modulus": {"bar": "missed, with an error in a change of 21% (23% among films), against a bar of 11% and 64% for predicting no change", "least_change_taken_as_resolved": "26%"}, "refractive index": {"bar": "missed, with an error in a change of 4.1% among films, against a bar of 3.5% and 19% for predicting no change", "least_change_taken_as_resolved": "7%"}, "dielectric constant κ": {"bar": "missed, with an error in a change of 37% (45% among films), against a bar of 15% and 90% for predicting no change", "least_change_taken_as_resolved": "57%"}, "Tauc gap": {"bar": "missed, with an error in a change of 23%, against a bar of 9% and 39% for predicting no change", "least_change_taken_as_resolved": "26%"}, "mean bond length": {"bar": "missed, with an error in a change of 2.7% among films, against a bar of 2% and 22% for predicting no change", "least_change_taken_as_resolved": "4%"}, "mean coordination number": {"bar": "missed, with an error in a change of 13% (15% among films), against a bar of 10% and 69% for predicting no change", "least_change_taken_as_resolved": "17%"}}}, "atoms_in_the_cell": {"Al": 32, "N": 14, "O": 47, "Si": 10}, "density_g_per_cm3": 3.058, "youngs_modulus_gpa": 164.236, "mean_coordination": 4.333, "mean_bond_length_angstrom": 1.803, "formation_energy_ev_per_atom": -2.678, "bulk_modulus_gpa": 111.629, "shear_modulus_gpa": 65.444, "failures": [], "structure_from_the_learned_potential": {"cubic_cell_side_angstrom": 10.438, "positions_angstrom": {"Al": [[9.865, 1.758, 9.136], [0.481, 0.087, 1.227], [6.876, 8.437, 7.822], [5.265, 8.941, 3.05], [3.919, 4.732, 9.441], [8.723, 9.481, 9.74], [5.935, 0.587, 9.048], [8.647, 0.725, 3.268], [5.409, 7.566, 5.747], [0.678, 8.531, 7.933], [9.17, 4.829, 6.475], [7.13, 3.756, 9.478], [9.536, 4.312, 0.368], [3.671, 7.764, 8.662], [0.024, 9.273, 4.524], [0.944, 0.469, 7.061], [8.799, 6.804, 9.595], [1.266, 4.652, 2.321], [1.497, 7.738, 2.21], [2.344, 10.0, 10.06], [6.367, 5.757, 7.559], [9.134, 1.448, 5.916], [0.1, 3.178, 4.788], [6.346, 0.208, 5.908], [4.251, 3.972, 2.456], [6.686, 2.867, 7.053], [2.418, 2.953, 8.034], [2.76, 8.042, 5.053], [1.991, 2.783, 0.244], [7.081, 4.94, 1.629], [2.473, 2.019, 5.479], [7.389, 7.94, 1.847]], "N": [[2.691, 1.211, 7.141], [8.852, 10.289, 4.93], [9.116, 5.004, 4.55], [3.827, 9.597, 9.063], [7.081, 9.043, 3.219], [0.326, 6.289, 2.433], [6.788, 8.807, 5.977], [1.471, 4.056, 4.04], [7.208, 9.792, 8.889], [9.044, 2.349, 4.064], [9.297, 7.799, 4.395], [1.905, 7.326, 8.434], [6.084, 5.907, 5.75], [4.117, 4.622, 4.11]], "O": [[7.464, 1.254, 2.091], [9.634, 8.248, 8.795], [5.566, 4.763, 8.807], [9.733, 0.944, 7.58], [2.532, 6.349, 5.487], [1.913, 1.027, 0.656], [0.547, 3.574, 1.059], [2.628, 3.652, 6.286], [8.634, 4.056, 2.015], [5.234, 5.32, 1.616], [5.226, 0.411, 7.293], [4.06, 6.498, 10.038], [7.587, 6.865, 8.247], [0.765, 1.465, 5.416], [5.439, 0.541, 4.478], [8.385, 8.097, 0.438], [10.166, 10.348, 2.747], [4.179, 10.141, 2.436], [7.653, 4.372, 7.462], [6.471, 2.292, 8.67], [1.6, 8.602, 3.826], [4.973, 2.269, 2.4], [7.89, 5.326, 10.41], [6.491, 3.371, 0.725], [4.442, 8.006, 4.325], [10.436, 5.754, 7.237], [7.883, 6.381, 2.506], [5.186, 7.449, 7.658], [9.796, 3.213, 6.414], [2.279, 4.799, 8.593], [5.555, 0.892, 0.269], [3.069, 1.615, 3.956], [1.416, 9.012, 0.9], [1.204, 10.057, 8.681], [0.697, 9.265, 6.28], [3.484, 2.998, 9.551], [5.507, 3.31, 5.913], [2.84, 4.06, 1.428], [10.318, 5.7, 9.751], [6.692, 4.113, 3.593], [1.022, 2.528, 9.081], [5.553, 7.847, 1.514], [3.077, 6.981, 1.98], [8.848, 3.088, 9.694], [3.417, 9.062, 6.402], [9.682, 0.415, 10.393], [7.416, 1.53, 6.284]], "Si": [[2.658, 4.809, 4.99], [4.425, 6.71, 1.2], [8.347, 3.787, 3.619], [5.606, 4.561, 4.898], [7.969, 8.843, 4.666], [3.685, 10.287, 7.472], [6.234, 1.853, 1.304], [1.036, 5.894, 8.48], [4.379, 0.987, 3.363], [9.381, 6.382, 3.49]]}}, "structure_relaxed_by_dft": {"cubic_cell_side_angstrom": 10.435, "positions_angstrom": {"Al": [[9.859, 1.763, 9.135], [0.483, 0.086, 1.232], [6.874, 8.435, 7.818], [5.264, 8.928, 3.043], [3.921, 4.717, 9.466], [8.732, 9.474, 9.731], [5.953, 0.598, 9.04], [8.645, 0.722, 3.274], [5.402, 7.568, 5.746], [0.682, 8.528, 7.911], [9.16, 4.829, 6.479], [7.125, 3.764, 9.477], [9.53, 4.312, 0.374], [3.67, 7.759, 8.659], [0.028, 9.278, 4.511], [0.941, 0.479, 7.058], [8.797, 6.8, 9.589], [1.272, 4.65, 2.313], [1.494, 7.726, 2.208], [2.34, 9.987, 10.056], [6.352, 5.757, 7.563], [9.133, 1.454, 5.918], [0.083, 3.201, 4.791], [6.336, 0.214, 5.913], [4.257, 3.966, 2.446], [6.675, 2.867, 7.047], [2.427, 2.951, 8.03], [2.759, 8.047, 5.048], [1.994, 2.775, 0.238], [7.078, 4.937, 1.634], [2.458, 2.034, 5.468], [7.398, 7.94, 1.849]], "N": [[2.693, 1.218, 7.134], [8.857, 10.284, 4.936], [9.122, 4.993, 4.553], [3.82, 9.585, 9.061], [7.076, 9.039, 3.22], [0.328, 6.278, 2.431], [6.782, 8.811, 5.975], [1.476, 4.042, 4.033], [7.217, 9.793, 8.881], [9.036, 2.346, 4.066], [9.296, 7.8, 4.385], [1.907, 7.319, 8.419], [6.078, 5.909, 5.75], [4.112, 4.624, 4.099]], "O": [[7.46, 1.25, 2.1], [9.635, 8.244, 8.778], [5.567, 4.761, 8.823], [9.729, 0.946, 7.582], [2.535, 6.351, 5.485], [1.911, 1.022, 0.658], [0.55, 3.569, 1.054], [2.625, 3.66, 6.289], [8.634, 4.057, 2.012], [5.236, 5.316, 1.608], [5.223, 0.415, 7.302], [4.053, 6.497, 10.035], [7.58, 6.86, 8.249], [0.75, 1.481, 5.425], [5.437, 0.549, 4.479], [8.4, 8.091, 0.44], [10.164, 10.34, 2.753], [4.183, 10.133, 2.428], [7.639, 4.368, 7.46], [6.468, 2.3, 8.668], [1.598, 8.594, 3.818], [4.97, 2.264, 2.402], [7.886, 5.327, 10.409], [6.493, 3.369, 0.729], [4.44, 8.002, 4.32], [10.428, 5.747, 7.243], [7.882, 6.377, 2.514], [5.182, 7.445, 7.655], [9.779, 3.213, 6.419], [2.279, 4.788, 8.62], [5.553, 0.892, 0.261], [3.051, 1.596, 3.95], [1.409, 9.001, 0.901], [1.211, 10.05, 8.667], [0.702, 9.274, 6.264], [3.493, 2.977, 9.547], [5.499, 3.309, 5.904], [2.851, 4.062, 1.407], [10.311, 5.698, 9.754], [6.685, 4.12, 3.581], [1.025, 2.522, 9.075], [5.558, 7.843, 1.505], [3.076, 6.97, 1.984], [8.842, 3.09, 9.691], [3.421, 9.069, 6.385], [9.684, 0.415, 10.388], [7.413, 1.531, 6.285]], "Si": [[2.655, 4.808, 4.984], [4.425, 6.71, 1.197], [8.341, 3.78, 3.614], [5.597, 4.568, 4.891], [7.966, 8.842, 4.667], [3.677, 10.283, 7.476], [6.231, 1.85, 1.304], [1.038, 5.889, 8.484], [4.373, 0.982, 3.363], [9.388, 6.377, 3.493]]}}, "run_times": ["melt and quench on the learned potential PET-MAD-S 1.6 (with VASP's single points, to correct its pressure), 6 runs (103 atoms): 3,864 to 8,175 s each on 4 vCPUs (AMD EPYC, Intel Xeon).", "r²SCAN+rVV10 relaxation in VASP, 6 runs (103 atoms): 171 to 315 s each on 16 vCPUs (AMD EPYC, Intel Xeon).", "r²SCAN response to a field in VASP, 4 runs (103 atoms): 469 to 997 s each on 16 vCPUs (AMD EPYC, Intel Xeon).", "r²SCAN+rVV10 force constants in VASP, 4 runs (103 atoms): 338 to 977 s each on 16 vCPUs (AMD EPYC, Intel Xeon).", "r²SCAN+rVV10 elastic constants in VASP, with no result: 786 s on 16 vCPUs (AMD EPYC).", "HSE06 levels in VASP, 4 runs (103 atoms): 137 to 350 s each on 16 vCPUs (AMD EPYC).", "r²SCAN optical spectrum in VASP, 4 runs (103 atoms): 425 to 549 s each on 16 vCPUs (AMD EPYC, Intel Xeon).", "r²SCAN+rVV10 elastic constants in VASP, 5 runs (103 atoms): 556 to 834 s each on 16 vCPUs (AMD EPYC, Intel Xeon)."]}